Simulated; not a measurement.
{"formula": "NbNi4Ge2", "space_group": "P4_2/mnm", "property": "orbital make-up of the electronic states", "method": {"name": "r²SCAN, with Löwdin's projections of the states", "program": "our DFT code", "known_error": "In our tests on 61 crystals, our DFT code and VASP agreed within 0.05 eV on a centre and 1 point on a share nine times in ten, but another choice of orbitals often changes a share by 10 to 60% of itself, and typically moves a centre by 0.1 eV, or by 0.3 for an early metal's d and 0.7 for a metal's p."}, "notes": ["Our DFT code projects the states on free atoms' orbitals, made orthogonal by Löwdin's method, and our own script averages over energy, so counts and shares are approximate.", "A shell's centre is the mean energy of the middle 80% of its filled states, over all its element's atoms, and its marks are the means around their 10% and 90% points. Its count includes its share of the bonds, so a formally empty shell has one too.", "Energies are from the Fermi level, and states are counted down to −12 eV, or −17 for Nb 4d, Ge 4s and Ge 4p. A shell may have gaps between its marks, so its centre is a mean and needn't be a level. Weight in a distant band can pull a mark far out, and the centre too.", "Densities of states are of both spins, and are converged to about 5%, except beside narrow peaks and in dips. Those at the Fermi level are averaged over about 0.1 eV, so beside a steep edge they take in its tail.", "The rest of the states lies in shells that aren't named, such as most elements' outer s, or in no orbital, as between the atoms. Most metals' empty p shells aren't projected on, so their neighbours' counts and shares take in part of that weight."], "values": {"filled_shells": {"Nb 4d": {"electrons_per_atom": 4.3, "centre_eV": -2.48, "lower_mark_eV": -6.6, "upper_mark_eV": -0.3}, "Ni 3d": {"electrons_per_atom": 8.9, "centre_eV": -2.11, "lower_mark_eV": -4.0, "upper_mark_eV": -0.7}, "Ge 4s": {"electrons_per_atom": 1.4, "centre_eV": -9.99, "lower_mark_eV": -11.2, "upper_mark_eV": -5.7}, "Ge 4p": {"electrons_per_atom": 3.2, "centre_eV": -4.35, "lower_mark_eV": -6.4, "upper_mark_eV": -1.5}}, "states_at_the_fermi_level_per_eV_per_atom": 0.77, "mean_states_per_eV_per_atom_in_ranges_from_the_fermi_level": {"−1.5 to 0 eV": 1.36, "−0.3 to 0 eV": 0.84, "0 to 0.3 eV": 0.83, "0 to 1.5 eV": 0.51}, "shares_at_the_fermi_level_percent": {"Ni 3d": 58, "Nb 4d": 27, "Ge 4p": 9, "Ge 4s": 1, "the rest": 4}, "states_at_the_fermi_level_per_eV_per_atom_of_its_element": {"Nb 4d": 1.48, "Ni 3d": 0.78, "Ge 4s": 0.032, "Ge 4p": 0.25}}, "structure": {"cell": {"a": 6.864, "c": 3.763}, "sites": [["Nb", "2a", 0, 0, 0], ["Ni", "8i", 0.1487, 0.5967, 0], ["Ge", "4f", 0.2865, 0.2865, 0]], "relaxed_in": "r²SCAN", "starting_structure": "a calculated one from the Alexandria database"}, "ground_state": {"method": "r²SCAN", "program": "our DFT code", "energy_above_hull_meV_per_atom": 88, "magnetic_order": "none"}, "notes_on_the_results": {"notes": ["Within 1.5 eV of the Fermi level the density of states, per eV and atom and averaged over about 0.1 eV, is highest (2.01) at −1.00 eV. Within 1.5 eV of the Fermi level it is lowest (0.22) at +1.35 eV."]}, "run_times": {"this_property": ["Our DFT code, r²SCAN single point with density of states (14 atoms, 250 k-points, 1,800-point k-mesh for the density of states): 44 s on 16 vCPUs (Intel Xeon)."]}}